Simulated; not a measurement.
{"formula": "MgAu3Zn", "space_group": "P2_1/m", "property": "Bader charges", "method": {"name": "r²SCAN, with Bader's analysis of the density", "program": "our DFT code", "known_error": "In our tests on over 100 crystals, our DFT code's and VASP's mean charges of an element differed by 0.01 e in the median, and by about 0.3 e at most, in perchlorates, where our DFT code's match a calculation with all the electrons."}, "notes": ["Sites are numbered by element in the order of the structure's list, and are given only where an element's atoms differ by 0.05 e or more.", "A Bader charge is not an oxidation state: in a salt it's usually smaller, and in an alloy it also counts how the atoms share the space.", "Our own script averages the atoms' charges, and gives any maximum of the density on a bond between two like atoms of a non-metal or metalloid to those atoms.", "Electrons between the atoms, as in an electride, count as an atom's unless the density has a maximum there.", "The values leave out spin–orbit coupling."], "structure": {"cell": {"a": 4.828, "b": 4.727, "c": 7.706, "beta": 108.25}, "sites": [["Mg", "2e", 0.1989, 0.25, 0.2986], ["Au", "2e", 0.6045, 0.25, 0.1109], ["Au", "2e", 0.7913, 0.25, 0.4985], ["Au", "2e", 0.9927, 0.25, 0.8869], ["Zn", "2e", 0.4048, 0.25, 0.7133]], "relaxed_in": "r²SCAN", "starting_structure": "a calculated one from the Alexandria database"}, "values": {"mean_charges_e": {"Mg": 1.64, "Au": -0.72, "Zn": 0.52}, "charges_of_unlike_sites_e": {"Au1": -0.57, "Au2": -0.96, "Au3": -0.64}, "mean_basin_volumes_Å3": {"Mg": 5.5, "Au": 21.8, "Zn": 12.5}}, "ground_state": {"method": "r²SCAN", "program": "our DFT code", "energy_above_hull_meV_per_atom": 12, "magnetic_order": "none"}, "notes_on_the_results": {"notes": ["The remaining notes are on the crystal's structure and ground state.", "The crystal's relaxation began in space group P-1 with 10 atoms in the primitive cell, and ended within 0.03 Å of the higher symmetry of space group P2_1/m."]}, "run_times": {"this_property": ["Our DFT code, r²SCAN single point with Bader charges (10 atoms, 560 k-points): 29 s on 16 vCPUs (AMD EPYC)."]}}